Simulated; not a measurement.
{"title": "Selective deposition: binding and first reactions of Hf(MeCp)₂Me(OMe) [methoxo(methyl)bis(methylcyclopentadienyl)hafnium] on β-Si₃N₄(0001) with 6.0 OH and 6.0 NH per nm²", "notation": "A star marks what is bound to the surface. MeCp is methylcyclopentadienyl, Me is methyl and OMe is methoxo.", "series": [{"series": "Selective deposition: Hf(MeCp)₂Me(OMe) [methoxo(methyl)bis(methylcyclopentadienyl)hafnium] on each surface", "what_changes": "the surface"}, {"series": "Selective deposition: each precursor on β-Si₃N₄(0001) with 6.0 OH and 6.0 NH per nm²", "what_changes": "the precursor"}], "method": {"slab": "The slab was cut from the bulk crystal, with five atomic planes. Its lowest layers are held at the bulk's places, and their cut bonds are capped with H. Its top was annealed with the learned potential PET-MAD-S 1.6, and r²SCAN+rVV10 then chose among several forms. For this record DFT relaxed all but the 60 held atoms of the slab's 150 (Si₄₅N₆₀H₃₆O₉), in a periodic cell of 13.16 by 13.16 Å at 120° (1.50 nm²) that is 30 Å high.", "dft": "Plane-wave PAW DFT, with a cutoff of 540 eV (around which the plane waves fade out), the Γ point alone, Gaussian smearing of 0.01 eV and a dipole correction. Each gas is one molecule in a box, at the same cutoff. Structures were converged on r²SCAN+rVV10's own forces, to 0.03 eV/Å unless a doubt says otherwise, by our optimiser, in which a learned potential only chooses the next point. Each energy is then a single point with a search for lower electronic states, magnetic ones included. The values in HSE06-D3(BJ), optB88-vdW, rev-vdW-DF2 and ωB97M-V are such single points on r²SCAN+rVV10's structures, and not those methods' own minima or saddles.", "search_for_poses": "Poses of the whole molecule were proposed by the learned potential PET-MAD-S 1.6.0 and another learned potential, from 240 starts and by brief heating. DFT relaxed 7 of the lowest. The bound state is the lowest that stayed whole, of those and of the reactions' own starts, and a lower one may exist.", "search_for_reactions": "The sorts of reaction were chosen by rule, from the molecule's groups and the face's sites. Each was searched with the potential PET-MAD (PET-MAD-S 1.6, learned from r²SCAN without spin), with D3(BJ) added, from many docked starts at a few sites of each kind and from the lowest poses, by climbing from half-made bonds and by driving them. A second search with a learned potential proposed further paths. DFT followed the likeliest paths of the likeliest sorts, going by their tops and by how firmly their products are held. A product is its own path's, and a lower one may lie at another site. A saddle has a negative curvature in DFT, and was followed down on both sides. No barrier was searched for between the gas, the bound state and a path's own start. A lower path, or another reaction altogether, may exist.", "warnings": "The optimiser's points go through the program's interface for dynamics, which can warn of a trajectory's energy whenever the search jumps to an unrelated structure. A real change of electronic state at a given structure shows against its single point, and is then listed as a doubt.", "states": "All of these are r²SCAN+rVV10's, unless a key names another method. An atom's number is its place in the cell, and a bonded neighbour is any atom within about 1.3 times the sum of the covalent radii, which at a saddle can be a mere contact. Energies count from the surface before the step, with any arriving gas far away. An imaginary wavenumber is from DFT's curvature along a direction that the optimiser's model gave, so its size is a lower limit. A slab's gap and edges are those of the whole thin slab at its k-points, surface states and underside included, so they aren't the material's own. Where a molecule has no bound empty level, its LUMO is a state of its box. The dipole is the whole cell's, and is positive where its positive end is on top. Lists of vibrations hold the other atoms still, and so can give a smaller imaginary one. Positions are those of the molecule and the atoms that hold it, with the vacuum along +z."}, "known_errors": ["This method's transition states missed our check against measurements: r²SCAN+rVV10 put 18 of 19, mostly of small molecules on silicon and metals, lower against the gas than experiments do, and was off by 0.38 eV on average (76% of their mean size, or 3.7 decades in a rate at 250 °C), and rev-vdW-DF2 by 0.30 eV (59%). A second check judged r²SCAN+rVV10's mean errors by pass marks that we fixed beforehand. Its measurements are mostly of small molecules, and its desorptions mostly of weakly bound ones, near 200 K. The 55 free-energy barriers to desorption from metals were 22% off, mostly too high, which passes, but is no better than guessing one value for all (rev-vdW-DF2 was 30% off, mostly too low, and misses). Without Au and Ag r²SCAN+rVV10's error is 32%, which would miss. The 31 on bare oxides and graphite were 18% off, which passes (rev-vdW-DF2 was 29% off, and misses). The 20 prefactors of desorption were 1.5 decades off, mostly too high, which only just passes, but is no better than guessing one value for all. The 16 free-energy barriers to a first reaction on metals were 26% off, mostly too low, which misses (rev-vdW-DF2 was 26% off, mostly too low, and misses). The 14 free-energy barriers to a layer's decomposition on metals were 51% off, mostly too high, which misses, and is no better than guessing one value for all (rev-vdW-DF2 was 50% off, and misses). The worst was four times too high, in a perfect layer that left its fragments no free site, and 3 more layers gave no value. The 10 chances that a precursor reacts at a collision were 4.2 decades off, too high in 8, which misses, and is no better than guessing one value for all (rev-vdW-DF2 was 4.0 decades off, too high in 8, and misses). About half of those references are our estimates from the dose that saturates a face, whereas the calculation is for its best site. The 12 chances that H₂ or CH₄ reacts at a collision with a metal were 1.6 decades off, too high in 12, which passes (rev-vdW-DF2 was 1.0 decades off, too high in 10, and passes). The 43 full layers' densities were 27% off, which misses. On metals the outcome was right for 42 of 43 molecules that react on heating, and 18 of 27 that leave whole, which misses. Another 5 of its slowest cases hadn't ended. No rate was checked for a precursor of Mo, Ru or Hf, on a native oxide, or for any precursor on a layer.", "In r²SCAN+rVV10, 39 bound states moved by 0.02 eV on average (1% of the binding), and by 0.2 eV at most. The tops of 34 fastest reactions moved by 0.11 eV (11% of the barrier): four were lower by 0.1 to 0.5 eV, and three were higher, the worst by 0.8 and 1.2 eV. Once a slower reaction's top fell by 0.5 eV, which made it the fastest. Both searches share their potentials and their rules for sites, so they can miss the same path.", "Outside the rates, energies are electronic ones, extrapolated to no smearing, with no zero-point, thermal or entropy terms and no spin–orbit coupling. They hold for this slab and coverage, and the slab's size wasn't varied for this case.", "The face is one ideal slab, without steps, defects or impurities other than any that its description names, and it carries one such molecule in each cell.", "These are calculated steps on ideal slabs, and no forecast of whether or where a film grows, even where the methods agree. A rule that we built on such steps called 22 of 50 published cases of selective deposition rightly (44%), where always saying “no selectivity” gets 25.", "The hydroxylated Si₃N₄ slab isn't in its lowest form. The values here count from the slab as it was prepared, unless they say otherwise."], "binding": {"value": {"quantity": "adsorption energy, which is negative where it binds. With its sign turned it's the barrier to desorption, if none lies in the way of adsorption", "eV": {"r²SCAN+rVV10": -1.11, "HSE06-D3(BJ)": -1.18, "optB88-vdW": -1.27, "rev-vdW-DF2": -0.97, "ωB97M-V": -1.19}, "agreement": "The slab's 5 methods with dispersion agree on the sign, and span 0.30 eV, or 27% of r²SCAN+rVV10's value."}, "relaxed_poses_above_the_lowest_in_r²SCAN+rVV10_eV": "0.00, 0.00, 0.00, 0.11, 0.14, 0.15, 0.26. These are the relaxations' own energies, before any search for a lower magnetic state.", "held_by": "1 hydrogen bond between its O and the face's H", "shortest_distances_Å": {"its O to the face's H": 1.55}, "its_most_stretched_bond": "Hf–O, by 4%", "states": {"the surface alone": {"bonded_neighbours_Å": {"H144": "O141 0.97"}, "bader_charges_e": {"H144": 0.61}, "gap_eV": {"r²SCAN+rVV10": 4.69, "HSE06-D3(BJ)": 5.07}, "band_edges_from_the_vacuum_eV": {"r²SCAN+rVV10": {"highest_filled": -6.61, "lowest_empty": -1.92}, "HSE06-D3(BJ)": {"highest_filled": -7.25, "lowest_empty": -2.17}}, "dipole_e_Å": -1.2}, "the free molecule": {"bonded_neighbours_Å": {"Hf151": "O183 1.93, 11 C at 2.26 to 2.56", "C182": "H184 1.10, H185 1.10, H186 1.10, O183 1.39", "O183": "C182 1.39, Hf151 1.93"}, "bader_charges_e": {"Hf151": 2.27, "C182": 0.64, "O183": -1.24}, "homo_lumo_gap_eV": {"r²SCAN+rVV10": 4.4, "HSE06-D3(BJ)": 5.19}}, "the bound molecule": {"bonded_neighbours_Å": {"H144": "O141 1.02", "Hf151": "O183 2.01, 11 C at 2.25 to 2.56", "C182": "H184 1.09, H186 1.09, H185 1.09, O183 1.42", "O183": "C182 1.42, Hf151 2.01"}, "bader_charges_e": {"H144": 0.66, "Hf151": 2.26, "C182": 0.55, "O183": -1.22, "sum over the atoms from the gas": 0.07}, "gap_eV": {"r²SCAN+rVV10": 4.2, "HSE06-D3(BJ)": 4.7}, "dipole_e_Å": -0.64}}, "vibrations": {"method": "r²SCAN+rVV10, harmonic, with imaginary wavenumbers written as negative", "moving_atoms": "C14H21HfO", "zero_point_energy_less_the_reactants_eV": 0.04, "wavenumbers_per_cm": [3242, 3237, 3227, 3223, 3214, 3211, 3208, 3206, 3110, 3108, 3084, 3077, 3075, 3074, 3064, 3062, 3021, 3015, 2993, 2988, 2647, 1524, 1520, 1500, 1497, 1492, 1486, 1476, 1470, 1461, 1448, 1442, 1437, 1435, 1413, 1411, 1401, 1395, 1379, 1376, 1272, 1268, 1261, 1257, 1197, 1176, 1165, 1152, 1088, 1084, 1070, 1069, 1065, 1058, 1052, 1043, 1041, 1027, 997, 990, 951, 949, 919, 915, 888, 883, 872, 871, 839, 826, 816, 807, 659, 644, 641, 639, 628, 625, 622, 556, 486, 462, 350, 345, 343, 332, 307, 297, 282, 274, 247, 240, 213, 187, 175, 171, 164, 157, 151, 144, 130, 119, 114, 95, 83, 59, 52, 42, 32, 20, 17]}, "positions_Å": "O141 -2.23 8.75 14.28; H144 -2.44 8.40 15.21; Hf151 -1.66 7.06 18.03; C152 -1.42 4.68 18.85; C153 -2.25 4.62 17.70; C154 -1.99 3.86 16.44; C155 -3.46 5.28 18.03; C156 -3.37 5.76 19.35; C157 -2.09 5.40 19.86; H158 -0.43 4.26 18.92; H159 -2.46 4.35 15.59; H160 -2.40 2.85 16.50; H161 -0.92 3.77 16.24; H162 -4.30 5.40 17.36; H163 -4.12 6.32 19.89; H164 -1.71 5.64 20.84; C165 0.09 7.61 16.33; C166 0.05 8.75 17.18; C167 -0.32 10.14 16.79; C168 0.49 8.32 18.45; C169 0.79 6.94 18.39; C170 0.55 6.50 17.07; H171 -0.22 7.61 15.29; H172 -1.26 10.17 16.24; H173 0.45 10.58 16.16; H174 -0.42 10.77 17.67; H175 0.56 8.94 19.33; H176 1.15 6.33 19.21; H177 0.69 5.50 16.68; C178 -2.24 8.58 19.58; H179 -1.97 9.59 19.26; H180 -3.33 8.57 19.73; H181 -1.79 8.42 20.56; C182 -4.24 8.07 16.66; O183 -2.84 7.87 16.61; H184 -4.76 7.35 16.03; H185 -4.48 9.08 16.30; H186 -4.62 7.99 17.69"}, "reactions": [{"sort": "exchange of its Me with the face's O–H", "equation": "O–H* + Hf(MeCp)₂Me(OMe) → O–Hf(MeCp)₂(OMe)* + CH₄", "reacting_bonds": {"where_the_path's_search_began": "at an OH bonded to one Si, with that group's own hydrogen, from a start that also touches an OH bonded to one Si", "bonds_to_form": ["H144–C178", "Hf151–O141"], "bonds_to_break": ["O141–H144", "Hf151–C178"], "pairs_that_the_search_drew_together": ["Hf151–O135"]}, "outcome": "One saddle was found on the path. The product has a lower form, which a learned potential found and DFT relaxed, and the way to it wasn't calculated.", "doubts": ["Some of these results are doubtful; see the notes after them."], "values": [{"quantity": "barrier, from the bound molecule to the highest saddle", "eV": {"r²SCAN+rVV10": 0.9, "HSE06-D3(BJ)": 0.92, "optB88-vdW": 0.88, "rev-vdW-DF2": 0.82, "ωB97M-V": 1.06}, "agreement": "The slab's 5 methods with dispersion span 0.24 eV, or 27% of r²SCAN+rVV10's value."}, {"quantity": "energy of the highest saddle, from the reactants apart", "eV": {"r²SCAN+rVV10": -0.21, "HSE06-D3(BJ)": -0.26, "optB88-vdW": -0.39, "rev-vdW-DF2": -0.15, "ωB97M-V": -0.14}, "agreement": "The slab's 5 methods with dispersion agree on the sign, and span 0.25 eV, or 119% of r²SCAN+rVV10's value."}, {"quantity": "reaction energy with all the products on the surface, from the reactants apart", "eV": {"r²SCAN+rVV10": -2.54, "HSE06-D3(BJ)": -2.64, "optB88-vdW": -2.76, "rev-vdW-DF2": -2.34, "ωB97M-V": -2.68}, "agreement": "The slab's 5 methods with dispersion agree on the sign, and span 0.42 eV, or 17% of r²SCAN+rVV10's value."}, {"quantity": "reaction energy with the by-product in the gas, from the reactants apart", "eV": {"r²SCAN+rVV10": -2.36, "HSE06-D3(BJ)": -2.44, "optB88-vdW": -2.51, "rev-vdW-DF2": -2.17, "ωB97M-V": -2.49}, "agreement": "The slab's 5 methods with dispersion agree on the sign, and span 0.34 eV, or 14% of r²SCAN+rVV10's value."}, {"quantity": "the same, with the product in its settled form", "eV": {"r²SCAN+rVV10": -2.47, "HSE06-D3(BJ)": -2.51, "optB88-vdW": -2.6, "rev-vdW-DF2": -2.24, "ωB97M-V": -2.62}, "agreement": "The slab's 5 methods with dispersion agree on the sign, and span 0.38 eV, or 15% of r²SCAN+rVV10's value."}, {"quantity": "desorption energy of the by-product, which includes the surface's relaxation afterwards, with no barrier searched for", "eV": {"r²SCAN+rVV10": 0.18, "HSE06-D3(BJ)": 0.2, "optB88-vdW": 0.25, "rev-vdW-DF2": 0.17, "ωB97M-V": 0.19}, "agreement": "The slab's 5 methods with dispersion agree on the sign, and span 0.08 eV, or 44% of r²SCAN+rVV10's value."}], "states": [{"state": "the path's start", "is": "a minimum", "energy_eV": -0.62, "lengths_Å": {"H144–C178": 2.12, "Hf151–O141": 3.64, "O141–H144": 0.97, "Hf151–C178": 2.29, "Hf151–O135": 5.66}, "bonded_neighbours_Å": {"O135": "H138 0.97, Si87 1.63", "O141": "H144 0.97, Si90 1.63", "H144": "O141 0.97", "Hf151": "O183 1.93, 11 C at 2.29 to 2.56", "C178": "H179 1.09, H180 1.10, H181 1.10, Hf151 2.29"}, "bader_charges_e": {"O135": -1.47, "O141": -1.5, "H144": 0.63, "Hf151": 2.28, "C178": -0.47, "sum over the atoms from the gas": 0.05}, "gap_eV": {"r²SCAN+rVV10": 4.09, "HSE06-D3(BJ)": 4.28}, "dipole_e_Å": -0.55}, {"state": "the saddle", "is": "a saddle", "energy_eV": -0.21, "lengths_Å": {"H144–C178": 1.34, "Hf151–O141": 3.33, "O141–H144": 1.29, "Hf151–C178": 2.41, "Hf151–O135": 5.44}, "angles_deg": {"O141–H144–C178": 162, "Hf151–C178–H144": 75, "H144–O141–Hf151": 37, "C178–Hf151–O141": 51}, "imaginary_wavenumber_per_cm": 1049, "bonded_neighbours_Å": {"O135": "H138 0.97, Si87 1.64", "O141": "Si90 1.60", "H144": "C178 1.34", "Hf151": "O183 1.94, H180 2.31, 11 C at 2.41 to 2.54", "C178": "H179 1.09, H181 1.09, H180 1.10, H144 1.34, Hf151 2.41"}, "bader_charges_e": {"O135": -1.47, "O141": -1.54, "H144": 0.45, "Hf151": 2.3, "C178": -0.5}, "gap_eV": {"r²SCAN+rVV10": 3.97, "HSE06-D3(BJ)": 4.89}, "dipole_e_Å": -0.04, "other_bonds_since_the_reactants": "Hf151–H180 formed"}, {"state": "the path's end", "is": "a minimum", "energy_eV": -2.54, "lengths_Å": {"H144–C178": 1.09, "Hf151–O141": 2.06, "O141–H144": 6.48, "Hf151–C178": 6.65, "Hf151–O135": 4.86}, "bonded_neighbours_Å": {"O135": "H138 0.98, Si87 1.63", "O141": "Si90 1.61, Hf151 2.06", "H144": "C178 1.09", "Hf151": "O183 1.94, O141 2.06, 10 C at 2.51 to 2.59", "C178": "H144 1.09, H181 1.09, H180 1.09, H179 1.09"}, "bader_charges_e": {"O135": -1.48, "O141": -1.55, "H144": 0.01, "Hf151": 2.4, "C178": 0.01}, "gap_eV": {"r²SCAN+rVV10": 3.89, "HSE06-D3(BJ)": 4.38}, "dipole_e_Å": -0.47}, {"state": "the surface after the step", "is": "a minimum", "lengths_Å": {"Hf151–O141": 2.06, "Hf151–O135": 4.86}, "bonded_neighbours_Å": {"O135": "H138 0.98, Si87 1.63", "O141": "Si90 1.61, Hf151 2.06", "Hf151": "O183 1.94, O141 2.06, 10 C at 2.50 to 2.59"}, "bader_charges_e": {"O135": -1.48, "O141": -1.55, "Hf151": 2.4}, "gap_eV": {"r²SCAN+rVV10": 3.9, "HSE06-D3(BJ)": 4.39}, "band_edges_from_the_vacuum_eV": {"r²SCAN+rVV10": {"highest_filled": -5.19, "lowest_empty": -1.29}, "HSE06-D3(BJ)": {"highest_filled": -5.64, "lowest_empty": -1.25}}, "dipole_e_Å": -0.44}, {"state": "the leaving gas", "is": "a molecule of CH₄", "lengths_Å": {"H144–C178": 1.09}, "bonded_neighbours_Å": {"H144": "C178 1.09", "C178": "H179 1.09, H181 1.09, H180 1.09, H144 1.09"}, "bader_charges_e": {"H144": -0.01, "C178": 0.02}, "homo_lumo_gap_eV": {"r²SCAN+rVV10": 9.74, "HSE06-D3(BJ)": 10.18}}, {"state": "the settled product", "bonded_neighbours_Å": {"O135": "H138 0.98, Si87 1.63", "O141": "Si90 1.62, Hf151 2.00", "Hf151": "O141 2.00, O183 2.02, 10 C at 2.49 to 2.61"}, "bader_charges_e": {"O135": -1.48, "O141": -1.53, "Hf151": 2.4}, "gap_eV": {"r²SCAN+rVV10": 3.8, "HSE06-D3(BJ)": 4.8}, "dipole_e_Å": -0.07}], "vibrations_at_its_top": {"method": "r²SCAN+rVV10, harmonic, with imaginary wavenumbers written as negative", "moving_atoms": "C14H21HfO2", "zero_point_energy_less_the_reactants_eV": -0.08, "wavenumbers_per_cm": [3243, 3237, 3232, 3229, 3225, 3214, 3209, 3206, 3120, 3118, 3103, 3079, 3078, 3060, 3027, 3020, 3017, 3006, 2973, 2953, 1532, 1522, 1521, 1498, 1495, 1493, 1485, 1482, 1478, 1474, 1464, 1445, 1440, 1436, 1415, 1411, 1405, 1399, 1380, 1373, 1299, 1269, 1267, 1258, 1254, 1208, 1184, 1179, 1169, 1095, 1085, 1069, 1064, 1057, 1050, 1049, 1047, 996, 994, 954, 951, 927, 913, 886, 873, 872, 865, 862, 842, 828, 819, 817, 710, 643, 640, 636, 634, 628, 618, 614, 463, 451, 392, 363, 344, 340, 334, 308, 302, 298, 281, 280, 255, 229, 196, 186, 169, 162, 159, 137, 127, 121, 105, 79, 73, 61, 58, 44, 35, 32, 23, 17, 12, -1022]}, "positions_Å": {"the saddle": "Si87 8.11 6.01 13.00; Si90 10.48 7.85 13.07; O135 8.63 5.16 14.30; H138 8.46 4.21 14.19; O141 10.89 8.76 14.32; H144 11.61 8.54 15.36; Hf151 10.82 8.86 17.64; C152 9.66 7.07 18.93; C153 10.60 6.38 18.11; C154 11.77 5.59 18.57; C155 10.19 6.59 16.77; C156 9.02 7.37 16.75; C157 8.69 7.68 18.09; H158 9.70 7.13 20.00; H159 12.48 5.43 17.76; H160 11.46 4.60 18.92; H161 12.29 6.09 19.39; H162 10.70 6.19 15.90; H163 8.48 7.69 15.87; H164 7.84 8.24 18.42; C165 10.50 11.18 18.56; C166 11.44 11.32 17.51; C167 12.86 11.77 17.62; C168 10.77 10.98 16.31; C169 9.44 10.62 16.61; C170 9.27 10.74 18.01; H171 10.69 11.35 19.60; H172 12.90 12.82 17.92; H173 13.37 11.68 16.67; H174 13.41 11.20 18.37; H175 11.22 10.99 15.33; H176 8.68 10.29 15.91; H177 8.36 10.57 18.56; C178 12.66 8.35 16.17; H179 13.33 9.20 16.01; H180 12.89 7.95 17.17; H181 13.00 7.54 15.52; C182 12.64 9.23 20.33; O183 12.00 8.79 19.17; H184 12.24 8.71 21.21; H185 12.50 10.31 20.48; H186 13.71 9.03 20.27", "the surface after the step": "Si87 8.11 6.00 12.99; Si90 10.48 7.82 13.08; O135 8.60 5.12 14.27; H138 8.43 4.17 14.13; O141 10.89 8.64 14.41; Hf151 11.20 8.60 16.44; C152 10.30 7.38 18.46; C153 10.98 6.37 17.74; C154 12.14 5.56 18.20; C155 10.31 6.22 16.51; C156 9.18 7.09 16.49; C157 9.17 7.79 17.70; H158 10.57 7.73 19.45; H159 12.80 5.30 17.37; H160 11.78 4.62 18.64; H161 12.72 6.07 18.96; H162 10.58 5.51 15.74; H163 8.47 7.20 15.70; H164 8.43 8.52 17.99; C165 11.83 10.37 18.14; C166 12.46 10.80 16.95; C167 13.93 10.97 16.77; C168 11.43 11.08 16.02; C169 10.17 10.87 16.65; C170 10.43 10.46 17.98; H171 12.35 10.08 19.05; H172 14.18 12.03 16.72; H173 14.30 10.52 15.86; H174 14.47 10.53 17.61; H175 11.58 11.42 15.01; H176 9.20 11.03 16.22; H177 9.69 10.24 18.73; C182 14.28 7.62 16.89; O183 13.03 7.95 16.36; H184 14.24 7.53 17.98; H185 15.02 8.38 16.63; H186 14.61 6.66 16.49"}, "notes_on_the_results": {"doubts": ["Another proposed path, which might be lower, came to nothing in DFT. The path has a hump, at which no saddle was found."]}}, {"sort": "exchange of its OMe with the face's O–H", "equation": "O–H* + Hf(MeCp)₂Me(OMe) → O–Hf(MeCp)₂Me* + MeOH", "reacting_bonds": {"where_the_path's_search_began": "at an OH bonded to one Si, with that group's own hydrogen, from a start that also touches an OH bonded to one Si", "bonds_to_form": ["H144–O183", "Hf151–O141"], "bonds_to_break": ["O141–H144"], "pairs_that_the_search_drew_together": ["Hf151–O135"], "bonds_free_to_break_or_stay": ["Hf151–O183"]}, "outcome": "One saddle was found on the path. The product has a lower form, which a learned potential found and DFT relaxed, and the way to it wasn't calculated.", "values": [{"quantity": "barrier, from the bound molecule to the highest saddle", "eV": {"r²SCAN+rVV10": 0.78, "HSE06-D3(BJ)": 0.78, "optB88-vdW": 0.78, "rev-vdW-DF2": 0.8, "ωB97M-V": 0.77}, "agreement": "The slab's 5 methods with dispersion span 0.03 eV, or 4% of r²SCAN+rVV10's value."}, {"quantity": "energy of the highest saddle, from the reactants apart", "eV": {"r²SCAN+rVV10": -0.33, "HSE06-D3(BJ)": -0.4, "optB88-vdW": -0.49, "rev-vdW-DF2": -0.18, "ωB97M-V": -0.43}, "agreement": "The slab's 5 methods with dispersion agree on the sign, and span 0.31 eV, or 94% of r²SCAN+rVV10's value."}, {"quantity": "reaction energy with all the products on the surface, from the reactants apart", "eV": {"r²SCAN+rVV10": -0.64, "HSE06-D3(BJ)": -0.71, "optB88-vdW": -0.79, "rev-vdW-DF2": -0.41, "ωB97M-V": -0.81}, "agreement": "The slab's 5 methods with dispersion agree on the sign, and span 0.40 eV, or 63% of r²SCAN+rVV10's value."}, {"quantity": "reaction energy with the by-product in the gas, from the reactants apart", "eV": {"r²SCAN+rVV10": -0.45, "HSE06-D3(BJ)": -0.67, "optB88-vdW": -0.59, "rev-vdW-DF2": -0.34, "ωB97M-V": -0.63}, "agreement": "The slab's 5 methods with dispersion agree on the sign, and span 0.33 eV, or 73% of r²SCAN+rVV10's value."}, {"quantity": "the same, with the product in its settled form", "eV": {"r²SCAN+rVV10": -0.57, "HSE06-D3(BJ)": -0.79, "optB88-vdW": -0.69, "rev-vdW-DF2": -0.45, "ωB97M-V": -0.76}, "agreement": "The slab's 5 methods with dispersion agree on the sign, and span 0.34 eV, or 60% of r²SCAN+rVV10's value."}, {"quantity": "desorption energy of the by-product, which includes the surface's relaxation afterwards, with no barrier searched for", "eV": {"r²SCAN+rVV10": 0.19, "HSE06-D3(BJ)": 0.04, "optB88-vdW": 0.2, "rev-vdW-DF2": 0.08, "ωB97M-V": 0.18}, "agreement": "The slab's 5 methods with dispersion agree on the sign, and span 0.16 eV, or 84% of r²SCAN+rVV10's value."}], "states": [{"state": "the saddle", "is": "a saddle", "energy_eV": -0.33, "lengths_Å": {"H144–O183": 1.05, "Hf151–O141": 2.73, "O141–H144": 1.44, "Hf151–O135": 5.24, "Hf151–O183": 2.18}, "angles_deg": {"O141–H144–O183": 142, "Hf151–O183–H144": 95, "H144–O141–Hf151": 66, "O183–Hf151–O141": 56}, "imaginary_wavenumber_per_cm": 65, "bonded_neighbours_Å": {"O135": "H138 0.98, Si87 1.64", "O141": "Si90 1.61", "H144": "O183 1.05", "Hf151": "O183 2.18, 11 C at 2.24 to 2.60", "O183": "H144 1.05, C182 1.42, Hf151 2.18"}, "bader_charges_e": {"O135": -1.47, "O141": -1.57, "H144": 0.65, "Hf151": 2.25, "O183": -1.26}, "gap_eV": {"r²SCAN+rVV10": 4.35, "HSE06-D3(BJ)": 5.07}, "dipole_e_Å": -0.24}, {"state": "the path's end", "is": "a minimum", "energy_eV": -0.64, "lengths_Å": {"H144–O183": 0.97, "Hf151–O141": 2.09, "O141–H144": 2.71, "Hf151–O135": 4.97, "Hf151–O183": 2.88}, "bonded_neighbours_Å": {"O135": "H138 0.97, Si87 1.63", "O141": "Si90 1.63, Hf151 2.09", "H144": "O183 0.97", "Hf151": "O141 2.09, 11 C at 2.24 to 2.64", "O183": "H144 0.97, C182 1.44"}, "bader_charges_e": {"O135": -1.47, "O141": -1.55, "H144": 0.61, "Hf151": 2.28, "O183": -1.17}, "gap_eV": {"r²SCAN+rVV10": 4.15, "HSE06-D3(BJ)": 4.72}, "dipole_e_Å": -0.37}, {"state": "the surface after the step", "is": "a minimum", "lengths_Å": {"Hf151–O141": 2.05, "Hf151–O135": 4.87}, "bonded_neighbours_Å": {"O135": "H138 0.98, Si87 1.63", "O141": "Si90 1.62, Hf151 2.05", "Hf151": "O141 2.05, 11 C at 2.23 to 2.60"}, "bader_charges_e": {"O135": -1.48, "O141": -1.55, "Hf151": 2.26}, "gap_eV": {"r²SCAN+rVV10": 4.03, "HSE06-D3(BJ)": 4.67}, "band_edges_from_the_vacuum_eV": {"r²SCAN+rVV10": {"highest_filled": -5.62, "lowest_empty": -1.59}, "HSE06-D3(BJ)": {"highest_filled": -6.04, "lowest_empty": -1.36}}, "dipole_e_Å": -0.54}, {"state": "the settled product", "bonded_neighbours_Å": {"O135": "H138 0.97, Si87 1.64", "O141": "Si90 1.61, Hf151 2.03", "Hf151": "O141 2.03, 11 C at 2.25 to 2.55"}, "bader_charges_e": {"O135": -1.47, "O141": -1.54, "Hf151": 2.26}, "gap_eV": {"r²SCAN+rVV10": 4.08, "HSE06-D3(BJ)": 4.65}, "dipole_e_Å": -0.52}]}], "other_sorts_that_were_searched": [{"sort": "exchange of its Me with the face's N–H", "equation": "N–H* + Hf(MeCp)₂Me(OMe) → N–Hf(MeCp)₂(OMe)* + CH₄", "outcome": "The potential ranked it behind those above, so DFT didn't follow it."}, {"sort": "exchange of its OMe with the face's N–H", "equation": "N–H* + Hf(MeCp)₂Me(OMe) → N–Hf(MeCp)₂Me* + MeOH", "outcome": "The potential ranked it behind those above, so DFT didn't follow it."}], "rates": {"about": "Rates are by transition-state theory, from each named method's energies on r²SCAN+rVV10's structures, with a value for each temperature. The spread is the range of the methods' logarithms. rev-vdW-DF2 and optB88-vdW are close kin, so their agreement shows little. Gases are ideal, with their translation, rigid rotation, symmetry number and spin. Calculated vibrations are r²SCAN+rVV10's harmonic ones, of the whole molecule and of the surface's light atoms that it engages. A small imaginary one counts as real, and any under 50 cm⁻¹ is raised to that. Estimated vibrations come from a rule of ours, which turns a gas's rigid motions into soft vibrations and is fitted to calculated ones, so their prefactors are only typical ones. On 919 calculated states, most of them outside that fit, it misses the free energy's thermal part by 12% on average (about 13-fold in a rate at 280 °C), and by far more with bulky ligands, so it's shifted to match a like calculated state where there is one. Every site is taken to cover 0.2 nm², to match the calculated one, to ignore its neighbours and to trap each molecule that strikes it while it's empty. Desorption follows from that by detailed balance. “At once” marks a constant over kT/h, about 10¹³ s⁻¹, where this theory fails and no spread is given. A reaction's rate is how fast an unreacted site is converted for good, if that were its only reaction. A product can fall back until its by-product leaves, or until a further step uses it up, which is assumed to take a second. Only the time that a site spends unreacted is counted, so a rate can exceed that step's. The rate includes the wait for a molecule, so it can't exceed the collisions, and methods that all reach that limit may still differ on the barrier. Tunnelling, other conformers and a weakly bound molecule's free gliding are left out, so the spread isn't the whole error. These are single steps on an ideal face, and not rates of growth.", "celsius": [150, 250, 350, 450], "gas_pressure_Pa": 10, "log10_collisions_with_a_site_per_second": [4.1, 4.1, 4.0, 4.0], "the_whole_molecule": {"vibrations": "calculated", "entropy_of_adsorption_J_per_mol_K_at_250_C_and_1_bar": -226, "desorption": {"log10_prefactor_per_second_at_250_C": 19.7, "arrhenius_activation_energy_eV_at_250_C": {"r²SCAN+rVV10": 1.01, "rev-vdW-DF2": 0.87, "optB88-vdW": 1.17, "HSE06-D3(BJ)": 1.08, "ωB97M-V": 1.1}, "log10_rate_constant_per_second": {"r²SCAN+rVV10": [7.6, 9.9, 11.5, 12.6], "rev-vdW-DF2": [9.3, 11.3, 12.6, "at once"], "optB88-vdW": [5.7, 8.4, 10.2, 11.5], "HSE06-D3(BJ)": [6.8, 9.3, 10.9, 12.1], "ωB97M-V": [6.6, 9.1, 10.8, 12.0], "spread": [3.6, 2.9, 2.4, null]}}, "log10_share_of_sites_taken_if_it_did_not_react": {"r²SCAN+rVV10": [-3.5, -5.9, -7.5, -8.6], "rev-vdW-DF2": [-5.1, -7.2, -8.6, -9.5], "optB88-vdW": [-1.6, -4.3, -6.2, -7.5], "HSE06-D3(BJ)": [-2.7, -5.2, -6.9, -8.1], "ωB97M-V": [-2.5, -5.1, -6.8, -8.0], "spread": [3.5, 2.9, 2.4, 2.0]}}, "reactions": [{"equation": "O–H* + Hf(MeCp)₂Me(OMe) → O–Hf(MeCp)₂(OMe)* + CH₄", "vibrations": "calculated and estimated", "over_its_transition_state_from_the_bound_molecule": {"log10_prefactor_per_second_at_250_C": 14.2, "arrhenius_activation_energy_eV_at_250_C": {"r²SCAN+rVV10": 0.82, "rev-vdW-DF2": 0.74, "optB88-vdW": 0.8, "HSE06-D3(BJ)": 0.84, "ωB97M-V": 0.98}, "log10_rate_constant_per_second": {"r²SCAN+rVV10": [4.4, 6.3, 7.5, 8.5], "rev-vdW-DF2": [5.3, 7.0, 8.2, 9.0], "optB88-vdW": [4.6, 6.4, 7.7, 8.6], "HSE06-D3(BJ)": [4.1, 6.0, 7.3, 8.3], "ωB97M-V": [2.5, 4.7, 6.3, 7.4], "spread": [2.8, 2.3, 1.9, 1.6]}}, "log10_reverse_rate_constant_per_second": {"r²SCAN+rVV10": [-14.6, -9.3, -5.7, -3.1], "rev-vdW-DF2": [-12.9, -7.9, -4.5, -2.1], "optB88-vdW": [-15.0, -9.6, -6.0, -3.3], "HSE06-D3(BJ)": [-15.1, -9.7, -6.1, -3.4], "ωB97M-V": [-17.1, -11.3, -7.4, -4.5], "spread": [4.2, 3.4, 2.9, 2.4]}, "desorption_of_its_by_product": {"log10_prefactor_per_second_at_250_C": 12.5, "arrhenius_activation_energy_eV_at_250_C": {"r²SCAN+rVV10": 0.13, "rev-vdW-DF2": 0.13, "optB88-vdW": 0.2, "HSE06-D3(BJ)": 0.15, "ωB97M-V": 0.15}, "log10_rate_constant_per_second": {"r²SCAN+rVV10": [10.9, 11.3, 11.5, 11.6], "rev-vdW-DF2": [11.0, 11.3, 11.5, 11.6], "optB88-vdW": [10.1, 10.6, 10.9, 11.1], "HSE06-D3(BJ)": [10.7, 11.1, 11.3, 11.5], "ωB97M-V": [10.7, 11.1, 11.3, 11.5], "spread": [0.9, 0.7, 0.6, 0.5]}}, "log10_chance_that_a_colliding_molecule_reacts_before_it_leaves": {"r²SCAN+rVV10": [-3.2, -3.7, -4.0, -4.1], "rev-vdW-DF2": [-3.9, -4.2, -4.4, -4.5], "optB88-vdW": [-1.1, -2.0, -2.5, -2.9], "HSE06-D3(BJ)": [-2.7, -3.2, -3.6, -3.8], "ωB97M-V": [-4.1, -4.4, -4.5, -4.6], "spread": [3.0, 2.4, 2.0, 1.7]}, "log10_rate_per_site_per_second_if_it_were_the_only_reaction": {"r²SCAN+rVV10": [0.9, 0.4, 0.1, -0.1], "rev-vdW-DF2": [0.2, -0.2, -0.4, -0.5], "optB88-vdW": [3.0, 2.1, 1.5, 1.1], "HSE06-D3(BJ)": [1.5, 0.8, 0.5, 0.2], "ωB97M-V": [0.0, -0.3, -0.5, -0.6], "spread": [3.0, 2.4, 2.0, 1.7]}}, {"equation": "O–H* + Hf(MeCp)₂Me(OMe) → O–Hf(MeCp)₂Me* + MeOH", "vibrations": "calculated", "over_its_transition_state_from_the_bound_molecule": {"log10_prefactor_per_second_at_250_C": 11.0, "log10_rate_constant_per_second": {"r²SCAN+rVV10": [1.6, 3.4, 4.6, 5.5], "rev-vdW-DF2": [1.4, 3.2, 4.5, 5.4], "optB88-vdW": [1.6, 3.4, 4.6, 5.5], "HSE06-D3(BJ)": [1.6, 3.4, 4.6, 5.5], "ωB97M-V": [1.7, 3.5, 4.7, 5.5], "spread": [0.3, 0.3, 0.2, 0.1]}}, "log10_rate_per_site_per_second_if_it_were_the_only_reaction": {"r²SCAN+rVV10": [-1.9, -2.5, -2.8, -3.1], "rev-vdW-DF2": [-3.8, -4.0, -4.1, -4.2], "optB88-vdW": [0.0, -0.9, -1.6, -2.0], "HSE06-D3(BJ)": [-1.1, -1.8, -2.3, -2.6], "ωB97M-V": [-0.8, -1.6, -2.1, -2.5], "spread": [3.8, 3.1, 2.5, 2.2]}}]}, "notes_on_the_results": {"doubts": ["The crystal's own narrow channels run straight through the slab, to its held back. Its lowest empty level lies at its back."]}, "run_times": ["placing of the adsorbate's starts, by geometry alone: 11 s on 4 vCPUs (Intel Xeon).", "relaxations with a learned potential, and not DFT, 2 runs (186 atoms): 2 to 75 s each on one shared H100.", "anneals by molecular dynamics, and relaxations with a learned potential, and not DFT, 3 runs (180 to 186 atoms): 45 to 64 s each on one shared H100.", "search for poses with the learned potential PET-MAD-S 1.6.0 and D3 (186 atoms): 2,379 s on 16 vCPUs (Intel Xeon).", "r²SCAN+rVV10 relaxation, with the learned potential PET-MAD choosing the steps, 16 runs (150 to 186 atoms): 42 to 215 s each on 16 vCPUs (AMD EPYC, Intel Xeon).", "r²SCAN+rVV10 single point, with a search for lower electronic states, 17 runs (150 to 186 atoms): 46 to 492 s each on 16 vCPUs (AMD EPYC, Intel Xeon).", "r²SCAN+rVV10 relaxation of a molecule in the DFT code, with the learned potential PET-MAD choosing the steps (36 atoms): 74 s on 16 vCPUs (AMD EPYC).", "r²SCAN+rVV10 single point of a molecule in the DFT code, with a search for lower electronic states (36 atoms): 57 s on 16 vCPUs (AMD EPYC).", "search for the step's paths with the learned potential PET-MAD and D3(BJ), 4 runs (186 atoms): 4,633 to 14,757 s each on 32 vCPUs (AMD EPYC, Intel Xeon).", "first guesses at the step's saddles with the learned potential PET-MAD and D3(BJ), 4 runs (186 atoms): 561 to 818 s each on 16 vCPUs (Intel Xeon).", "searches for saddles and their ends with a learned potential, and not DFT, 11 runs (186 atoms): 15 to 683 s each on one shared H100.", "turning groups about their bonds, with no energies, 3 runs: 3 to 4 s each on 4 vCPUs (Intel Xeon).", "checks of the proposed structures with the learned potential PET-MAD and D3(BJ), 3 runs (186 atoms): 359 to 533 s each on 8 vCPUs (AMD EPYC, Intel Xeon).", "r²SCAN+rVV10 search for saddles and their ends in the DFT code, with the learned potential PET-MAD choosing the steps, 2 runs (186 atoms): 3,153 to 3,851 s each on 32 vCPUs (Intel Xeon).", "r²SCAN+rVV10 relaxation of a molecule in the DFT code, with the learned potential PET-MAD choosing the steps, 2 runs (5 to 6 atoms): 22 to 24 s each on 8 vCPUs (AMD EPYC).", "r²SCAN+rVV10 single point of a molecule in the DFT code, with a search for lower electronic states, 2 runs (5 to 6 atoms): 18 to 42 s each on 8 vCPUs (AMD EPYC, Intel Xeon).", "rev-vdW-DF2 single point, with a search for lower electronic states, 4 runs (150 to 186 atoms): 41 to 92 s each on 16 vCPUs (AMD EPYC, Intel Xeon).", "optB88-vdW single point, with a search for lower electronic states, 4 runs (150 to 186 atoms): 40 to 160 s each on 16 vCPUs (AMD EPYC, Intel Xeon).", "HSE06-D3(BJ) single point, with a search for lower electronic states, 3 runs (180 to 186 atoms): 264 to 726 s each on 16 vCPUs (AMD EPYC, Intel Xeon).", "a run of the DFT code that needed more memory, 2 runs (180 to 186 atoms): 1,271 to 1,893 s each on 16 vCPUs (AMD EPYC, Intel Xeon).", "ωB97M-V single point, with a search for lower electronic states (180 atoms): 1,193 s on 32 vCPUs (Intel Xeon).", "rev-vdW-DF2 single point of a molecule in the DFT code, with a search for lower electronic states (36 atoms): 27 s on 16 vCPUs (AMD EPYC).", "optB88-vdW single point of a molecule in the DFT code, with a search for lower electronic states (36 atoms): 40 s on 16 vCPUs (Intel Xeon).", "HSE06-D3(BJ) single point of a molecule in the DFT code, with a search for lower electronic states (36 atoms): 16 s on one H200.", "ωB97M-V single point of a molecule in the DFT code, with a search for lower electronic states (36 atoms): 22 s on one H200.", "rev-vdW-DF2 single point of a molecule in the DFT code, with a search for lower electronic states, 2 runs (5 to 6 atoms): 14 to 30 s each on 8 vCPUs (AMD EPYC, Intel Xeon).", "optB88-vdW single point of a molecule in the DFT code, with a search for lower electronic states, 2 runs (5 to 6 atoms): 14 to 30 s each on 8 vCPUs (AMD EPYC, Intel Xeon).", "HSE06-D3(BJ) single point of a molecule in the DFT code, with a search for lower electronic states, 2 runs (5 to 6 atoms): 15 to 31 s each on 8 vCPUs (AMD EPYC, Intel Xeon).", "ωB97M-V single point of a molecule in the DFT code, with a search for lower electronic states, 2 runs (5 to 6 atoms): 36 to 79 s each on 8 vCPUs (AMD EPYC, Intel Xeon).", "HSE06-D3(BJ) single point, with a search for lower electronic states (150 atoms): 17 s on one H200.", "ωB97M-V single point, with a search for lower electronic states (150 atoms): 26 s on one H200.", "rev-vdW-DF2 single points on 4 structures in the DFT code, with a search for lower electronic states, 2 runs (186 atoms): 216 to 376 s each on 16 vCPUs (AMD EPYC, Intel Xeon).", "optB88-vdW single points on 4 structures in the DFT code, with a search for lower electronic states, 2 runs (186 atoms): 230 to 247 s each on 16 vCPUs (AMD EPYC).", "HSE06-D3(BJ) single points on 4 structures in the DFT code, with a search for lower electronic states, 2 runs (186 atoms): 1,038 to 1,269 s each on 16 vCPUs (AMD EPYC).", "ωB97M-V single points on 4 structures in the DFT code, with a search for lower electronic states (186 atoms): 2,079 s on 32 vCPUs (AMD EPYC).", "ωB97M-V single point, with a search for lower electronic states, 2 runs (181 to 186 atoms): 877 to 1,285 s each on 16 vCPUs (AMD EPYC).", "ωB97M-V single points on 4 structures in the DFT code, with a search for lower electronic states (186 atoms): 4,736 s on 16 vCPUs (Intel Xeon).", "r²SCAN+rVV10 force constants by finite differences in the DFT code, 29 runs (36 to 186 atoms): 104 to 2,518 s each on 16 vCPUs (AMD EPYC, Intel Xeon).", "r²SCAN+rVV10 force constants by finite differences in the DFT code (6 atoms): 126 s on 8 vCPUs (AMD EPYC)."]}